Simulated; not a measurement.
{"film": "amorphous Ga₂O₃", "defect": "one N in place of an O", "series": "N atoms in place of O in amorphous Ga₂O₃, from site to site", "method": "Plane-wave PAW DFT in our DFT code, at the one k-point (¼, ¼, ¼) and at the film's own fixed lattice. r²SCAN found the structures, with the middle of a smooth cutoff at 330 eV in the searches and then at 540 eV. HSE06, DD-PBE0 and HISS are single points at those structures, at 510 eV. DD-PBE0 has 1/ε∞ = 0.307 of exact exchange, by the film's calculated ε∞, and HISS is a double range-separated hybrid. An even number of electrons was relaxed without spin, and then tested for a lower magnetic state in r²SCAN, but not in the hybrids. \"HSE06, relaxed\" is no single point, but has each structure converged again in HSE06. At each charge DFT relaxed starting structures about the site. Where a first round of those gave a form of the wanted sort, with an even number of electrons, a learned potential proposed more. The lowest form of that sort was taken, which needn't be the lowest in the cell. Where hops were searched, it then settled, step by step, into any lower minimum that it reaches with its charge kept, either over less than 0.2 eV or, if that minimum is no hop away, by a way no higher than its lowest hop. The film wasn't annealed about it. At −1 it's the ion N³⁻ at the chosen O's site, or within 2.5 Å of it. At 0 that N has one hole, and at +1 it's bonded to a neighbouring O, wherever the two then lie. A lone N with two holes, or one that is bonded to several O, wasn't searched. A single hole counts as trapped if two atoms have at least 0.45 of its spin in r²SCAN, by Hirshfeld's moments. r²SCAN tends to spread a hole, and to distort the film too little about it. It may find none where a hybrid would, and the hybrids' single points may bind one too weakly. That, or a missed form, would make the correlation energy U too low. A formation energy has the Fermi level at the same method's conduction edge, counts N from ½N₂ and O from ½O₂ at rest, and has Kumagai and Oba's correction for a charge's images. A level (q/q′) is the Fermi level at which those charges' lowest forms tie. Unless they say otherwise, levels are counted from the same method's conduction edge in the perfect cell, with its atoms at rest, so a positive one is in the band. The valence edge is that cell's highest filled level, and a level under it means that the holes would rather be in the band. Two charges' forms may lie at different places, and what is calculated from both then includes the energy of that move. The edges are from a 2×2×2 mesh through Γ. Electrons that spread over more than a quarter of the atoms are the band's, and give no value. Atoms' charges and spins, lengths and harmonic wavenumbers are r²SCAN's, the last with all but the defect's own atoms held. A free energy adds the ideal gases, those atoms' modes and an O₂'s spin states, less the chosen O's three modes for each O of the film that those atoms include or replace, and no other change in the film's vibrations or edges. To see whether the glass itself had relaxed, each of r²SCAN's forms was undone and relaxed, which can miss a gain. A form one hop away wasn't, and may include one. It's the end of a hop that was recorded, and others may end lower. In, Ga and Zn count as bonded to O, F or N within 2.65, 2.35 and 2.5 Å, and to Cl within 0.35 more. Two anions are bonded within 2.1 Å, or 2.3 with Cl. A metal's count of O leaves out an added O₂. Its bond to O is broken or made if it passes that length by 0.15 Å on both sides. Coordinates are in Å from the middle of the defect's anions, or from the O that has most of a lone hole, as are a form's distances to the chosen site and to other forms. The film's change leaves out any atom that is added or taken out, with its bonds.", "film's_making": "The film is modelled by 8 cubic, periodic and stoichiometric cells of 180 atoms, with no surface and no hydrogen of their own. A learned potential cooled each from a melt, at 10 K/ps from 1,900 to 700 K, at no pressure. r²SCAN relaxed the cells to zero pressure, though a cube keeps a shear stress of about 1 GPa, and aged them: it put a vacancy (neutral, and +2) or a proton at each O, or a hydride beside each metal atom, relaxed, undid that and relaxed again, and kept any form that was over 0.04 eV lower with no O–O or metal–metal bond. A wider search can still find lower ones. A sputtered or ALD film isn't made so, and its structure may differ.", "known_errors": "At 30 sites of ten such defects in three compositions, r²SCAN's search was repeated with up to twice the starts and other random shakes. Of their 55 forms, 51 kept their energy within 0.05 eV. The other four differed by 0.3 to 0.5 eV (20 to 35% of r²SCAN's mean gap), two each way, so a search can miss a lower form. In cells four times as large, relaxed again in r²SCAN at the lower cutoff and with no new search, 55 formation energies moved by 0.13 eV, and 39 levels by 0.12 (root mean squares; both about 9% of that gap). Those of charged added O, of two holes and of two trapped electrons moved by up to 0.5. At the same structures, 16 r²SCAN levels differed in VASP by 0.04 eV, and 47 formation energies by 0.08 (root mean squares; 3 and 6% of that gap). From each method's conduction edge, 27 two-electron levels of added O, and of N, F or Cl in an O's place, lay on average 0.60 eV higher in r²SCAN than in the RPA with G₀W₀'s edge, and 0.42 higher in HSE06 (20 and 14% of G₀W₀'s gap). DD-PBE0's and HISS's differed from the RPA's by 2 and 4% of it (root mean squares).", "lab_check": "No energy or level of this defect in an amorphous film was compared with a measurement, so those and their trends with composition are unchecked. In crystals, the enthalpies of making Zn₃N₂, GaN and InN from their metals' oxides and N₂, with O₂ given off, were compared with measured ones, at 298 K and with r²SCAN's harmonic modes. HSE06's were 8% too low (0.39 eV for each N; a root mean square), which misses our bar of 0.2 eV, DD-PBE0's 8%, r²SCAN's 6% and HISS's 3%. HSE06's changes between metals were off by 22% of the measured changes, within our bar of 50%. In crystalline ZnO, the (0/−1) level's depth under the conduction edge was compared with a measured optical threshold. HSE06's was 45% too shallow (0.95 eV), which misses our bar of 0.3 eV, r²SCAN's 72%, DD-PBE0's 30% and HISS's 27%, though a threshold can overstate a level's depth. There HSE06 puts most of the neutral form's hole on N, as is observed. The level's change between oxides is unchecked. HSE06's gap of amorphous InGaZnO₄ is 21% under measured ones, and DD-PBE0's and HISS's are 8 to 9% over.", "cell": {"atoms": "Ga72 O108", "side_Å": 12.8, "film's_density_g/cm³": 5.26}, "site": "cell 7, site 166 (Ga3), an O that was chosen at random, apart from its cell's others", "that_O_in_the_perfect_film": {"its_metals_(and_how_many_O_each_has)": "Ga at 1.82 Å (4 O), Ga at 1.84 Å (4 O), Ga at 1.89 Å (5 O)", "Bader_charge_e": -1.33, "electron's_potential_energy_over_the_mean_at_O_eV": -0.24, "atoms_within_3.5_Å_of_it_xyz": "O 0.00 0.00 0.00; Ga 0.66 -0.12 1.69; Ga -1.74 0.59 -0.15; Ga 0.96 -0.38 -1.58; O -0.16 1.22 -2.25; O 1.54 -2.07 -0.88; O -2.45 -0.29 1.29; O 2.44 -0.40 1.47; O -2.30 -0.15 -1.75; O -0.22 -1.44 2.57; O 0.68 1.58 2.42; O 2.42 0.85 -1.64; O -1.62 -2.66 0.20; Ga 0.06 -3.12 -0.36; O -2.12 2.43 -0.12; Ga 1.30 2.33 -2.07; Ga -1.94 -2.09 1.97"}, "cell's_gap_eV": {"r²SCAN": 2.29, "HSE06": 3.44, "DD-PBE0": 4.74, "HISS": 4.49, "HSE06, relaxed": 3.46}, "calculated_static_permittivity_in_the_correction": 11.1, "charges": [{"charge": "+1", "starting_structures": "33", "it_is": "N bonded to an O", "bonds": ["O–N at 1.505 Å"], "its_anions": [{"atom": "O", "its_metals_(and_how_many_O_each_has)": "Ga at 1.88 Å (4 O), Ga at 2.09 Å (6 O)", "Bader_charge_e": -0.88}, {"atom": "N", "its_metals_(and_how_many_O_each_has)": "Ga at 1.92 Å (3 O), Ga at 1.92 Å (3 O), Ga at 1.98 Å (4 O)", "Bader_charge_e": -0.93}], "from_the_chosen_site_Å": 1.29, "film's_change": {"furthest_move": "O by 1.15 Å", "move_over_0.5_Å": "1 O", "bonds_broken": "1 Ga–O"}, "atoms_within_3.5_Å_xyz": "O -0.30 -0.68 0.11; N 0.30 0.68 -0.11; Ga -1.28 1.75 -0.29; Ga 1.16 1.04 1.57; Ga 0.84 -2.00 -0.59; Ga 1.48 0.70 -1.70; Ga -1.38 -0.77 1.90; O -2.08 0.87 1.13; O 0.20 -0.04 2.67; O 2.26 -0.95 -1.10; O -1.86 1.06 -1.90; O -0.01 -2.28 -2.25; O 0.33 2.36 -2.26; O 2.92 0.70 1.32; O 1.07 -3.14 0.81", "its_own_atoms'_wavenumbers_cm⁻¹": [826, 733, 679, 577, 342, 298], "formation_energy_eV": {"r²SCAN": 5.5, "HSE06": 5.68, "DD-PBE0": 6.28, "HISS": 6.31, "HSE06, relaxed": 5.69}, "of_which_the_images'_correction_in_r²SCAN_eV": 0.13, "to_add_for_a_free_energy_eV": {"against": "1 bar of N₂ and 0.2 bar of O₂", "100 °C": -0.05}}, {"charge": "0", "starting_structures": "7, of which 1 shared their charge with a band, or had no bond to hold it", "its_anions": [{"atom": "N", "its_metals_(and_how_many_O_each_has)": "Ga at 1.87 Å (3 O), Ga at 1.87 Å (3 O), Ga at 1.91 Å (4 O)", "Bader_charge_e": -1.18, "spin": 0.74}], "atoms_with_at_least_0.1_of_the_hole's_spin": [{"atom": "N", "its_metals_(and_how_many_O_each_has)": "Ga at 1.87 Å (3 O), Ga at 1.87 Å (3 O), Ga at 1.91 Å (4 O)", "Bader_charge_e": -1.18, "spin": 0.74, "is_the_defect's_own_atom": true}], "from_the_chosen_site_Å": 0.04, "film's_change": {"furthest_move": "O by 0.09 Å"}, "atoms_within_3.5_Å_xyz": "N 0.00 0.00 0.00; Ga 0.71 -0.08 1.72; Ga -1.77 0.61 -0.12; Ga 1.01 -0.41 -1.57; O -0.13 1.26 -2.23; O 1.61 -2.10 -0.86; O -2.50 -0.30 1.30; O -2.31 -0.10 -1.74; O 2.48 -0.39 1.51; O -0.20 -1.39 2.62; O 0.74 1.61 2.47; O -1.55 -2.61 0.22; O 2.45 0.86 -1.62; Ga 0.11 -3.12 -0.34; O -2.12 2.45 -0.08; Ga 1.34 2.34 -2.05; Ga -1.91 -2.07 2.00", "formation_energy_eV": {"r²SCAN": 4.63, "HSE06": 4.71, "DD-PBE0": 4.72, "HISS": 4.77, "HSE06, relaxed": 4.71}}, {"charge": "−1", "starting_structures": "22", "it_is": "a nitride ion", "its_anions": [{"atom": "N", "its_metals_(and_how_many_O_each_has)": "Ga at 1.84 Å (3 O), Ga at 1.86 Å (4 O), Ga at 1.88 Å (3 O), Ga at 2.23 Å (4 O)", "Bader_charge_e": -1.62}], "from_the_chosen_site_Å": 0.55, "film's_change": {"furthest_move": "Ga by 0.36 Å"}, "atoms_within_3.5_Å_xyz": "N 0.00 0.00 0.00; Ga 0.68 0.35 1.68; Ga 1.13 0.10 -1.48; Ga -1.58 1.01 -0.10; Ga 0.09 -2.22 -0.19; O 1.82 -1.60 -0.82; O -0.13 1.81 -2.11; O -2.44 0.23 1.37; O -1.69 -2.23 0.36; O -0.18 -0.90 2.71; O -2.29 0.42 -1.71; O 2.52 0.30 1.65; Ga -1.90 -1.55 2.09; O 0.66 2.10 2.40; O 2.51 1.41 -1.58; O 0.87 -0.55 -3.25; O -0.43 -2.79 -2.03", "its_own_atoms'_wavenumbers_cm⁻¹": [785, 730, 416], "highest_filled_Kohn–Sham_level,_where_it's_over_the_valence_edge_and_lies_at_the_defect,_from_the_conduction_edge_eV": {"r²SCAN": -1.72, "HSE06": -2.73, "DD-PBE0": -3.96, "HISS": -3.62, "HSE06, relaxed": -2.75}, "formation_energy_eV": {"r²SCAN": 3.52, "HSE06": 3.26, "DD-PBE0": 2.78, "HISS": 3.07, "HSE06, relaxed": 3.23}, "of_which_the_images'_correction_in_r²SCAN_eV": 0.13, "to_add_for_a_free_energy_eV": {"against": "1 bar of N₂ and 0.2 bar of O₂", "100 °C": -0.05}}], "between_the_charges'_forms_in_r²SCAN_Å": {"+1 and 0": 1.3, "+1 and −1": 0.8, "0 and −1": 0.5}, "levels_from_the_conduction_edge_eV": {"(+1/−1)": {"r²SCAN": -0.99, "HSE06": -1.21, "DD-PBE0": -1.75, "HISS": -1.62, "HSE06, relaxed": -1.23}, "(+1/0)": {"r²SCAN": -0.87, "HSE06": -0.96, "DD-PBE0": -1.56, "HISS": -1.54, "HSE06, relaxed": -0.98}, "(0/−1)": {"r²SCAN": -1.11, "HSE06": -1.46, "DD-PBE0": -1.94, "HISS": -1.7, "HSE06, relaxed": -1.48}}, "those_levels_over_the_valence_edge_eV": {"(+1/−1)": {"r²SCAN": 1.3, "HSE06": 2.23, "DD-PBE0": 2.99, "HISS": 2.87, "HSE06, relaxed": 2.23}, "(+1/0)": {"r²SCAN": 1.42, "HSE06": 2.48, "DD-PBE0": 3.18, "HISS": 2.95, "HSE06, relaxed": 2.48}, "(0/−1)": {"r²SCAN": 1.18, "HSE06": 1.98, "DD-PBE0": 2.8, "HISS": 2.79, "HSE06, relaxed": 1.97}}, "correlation_energy_U,_the_second_electron's_level_less_the_first's_eV": {"r²SCAN": -0.24, "HSE06": -0.5, "DD-PBE0": -0.38, "HISS": -0.16, "HSE06, relaxed": -0.51}, "stablest_of_these_charges_at_the_conduction_edge,_before_any_hop": {"r²SCAN": "−1", "HSE06": "−1", "DD-PBE0": "−1", "HISS": "−1", "HSE06, relaxed": "−1"}, "those_methods_agree_on_it": true, "formation_energy_of_this_site's_bare_vacancy,_before_any_settling_elsewhere,_by_charge_eV": {"+2": {"r²SCAN": 5.06, "HSE06": 5.39, "DD-PBE0": 6.56, "HISS": 6.58, "HSE06, relaxed": 5.42}, "0": {"r²SCAN": 4.2, "HSE06": 4.1, "DD-PBE0": 4.27, "HISS": 4.68, "HSE06, relaxed": 4.09}}, "energy_of_filling_it_from_½N₂,_with_electrons_at_the_conduction_edge_eV": {"from charge 0 to −1": {"r²SCAN": -0.69, "HSE06": -0.84, "DD-PBE0": -1.49, "HISS": -1.61, "HSE06, relaxed": -0.87}, "from charge +2 to −1": {"r²SCAN": -1.54, "HSE06": -2.13, "DD-PBE0": -3.78, "HISS": -3.51, "HSE06, relaxed": -2.19}}, "note_on_the_runs": "A run of rough relaxations has up to four, with the time of all and the steps of the longest.", "run_times": ["rough r²SCAN relaxations of a search, in our DFT code, 25 runs (180 atoms): 99 to 2,109 s each on 4 vCPUs (AMD EPYC, Intel Xeon).", "relaxations with a learned potential, and not DFT, 2 runs (180 atoms): 5 to 9 s each on one shared H100.", "r²SCAN relaxation and single point, in our DFT code, 3 runs (180 atoms): 193 to 896 s each on 8 vCPUs (AMD EPYC, Intel Xeon).", "single points in HSE06, DD-PBE0, HISS, with the search for lower states, in our DFT code, 3 runs (180 atoms): 42 to 93 s each on one H100.", "HSE06 relaxation and single point, in our DFT code, 3 runs (180 atoms): 23 to 40 s each on one H100.", "r²SCAN force constants by finite differences, in our DFT code, 3 runs (180 atoms): 287 to 1,492 s each on 8 vCPUs (AMD EPYC, Intel Xeon).", "the molecule N₂ in each method, with its modes, in our DFT code (2 atoms): 323 s on 8 vCPUs (Intel Xeon).", "the molecule O₂ in each method, in our DFT code (2 atoms): 46 s on one H200.", "rough r²SCAN relaxations of a search, in our DFT code (180 atoms): 12 s on one H200.", "r²SCAN relaxation and single point, in our DFT code (180 atoms): 14 s on one H200.", "single points in HSE06, DD-PBE0, HISS, with the search for lower states, in our DFT code (180 atoms): 50 s on one H200.", "HSE06 relaxation and single point, in our DFT code (180 atoms): 19 s on one H200.", "single points in r²SCAN, HSE06, DD-PBE0, HISS, with the search for lower states, in our DFT code (180 atoms): 116 s on one H200.", "single points in HSE06, with the search for lower states, in our DFT code (180 atoms): 36 s on one H200."]}